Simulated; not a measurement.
{"formula": "CaScCr2O8", "space_group": "I-4m2", "property": "magnetic ground state among collinear orders", "method": {"name": "r²SCAN+U (U = 1 eV on Cr)", "program": "dft", "known_error": "On oxides and halides with a U in our tests, it told rightly whether a magnet has a net moment or is an antiferromagnet in 158 of 184, missed measured ordered moments by 0.3 μB on average, and gave an order to 10 of 11 that really have none. Its competing phases and elements may have used any of our builds. Put on one zero, their energies agreed within 0.13 meV per atom in nine of ten, but about one magnetic run in fifty ended in another state."}, "notes": ["The moments are spins alone, and a site's is that within a sphere whose radius is about 0.4 of its atom's shortest bond.", "A label such as Cr1 counts that element's sites, in the structure's order.", "The polarisation is averaged over about 0.1 eV."], "caution": "Some of these results are doubtful; see the notes after them.", "structure": {"cell": {"a": 6.96, "c": 6.132}, "sites": [["Ca", "2a", 0, 0, 0], ["Sc", "2c", 0, 0.5, 0.25], ["Cr", "2b", 0, 0, 0.5], ["Cr", "2d", 0, 0.5, 0.75], ["O", "8i", 0.1971, 0, 0.6639], ["O", "8i", 0.3197, 0, 0.0796]], "relaxed_in": "r²SCAN+U (U = 1 eV on Cr)", "starting_structure": "a calculated one from the Alexandria database"}, "values": {"magnetic_order": "ferromagnetic", "kind_of_order_is_decided_in_this_method": false, "net_moment_μB_per_formula_unit": 1.0, "magnetisation_T": 0.078, "site_moments_μB": {"Cr1": 0.76, "Cr2": 0.06}, "spin_polarisation_at_fermi_level_percent": 100, "whole_band_gap_of_the_insulating_spin_eV": 2.34, "list_of_orders": [{"order": "parallel spins", "energy_meV_per_magnetic_atom": 0}, {"order": "spins opposed in half of the Cr1–Cr1 pairs at 5.80 Å, all at 6.13 Å and half at 6.96 Å", "energy_meV_per_magnetic_atom": 3.0}, {"order": "spins opposed in half of the Cr1–Cr1 pairs at 5.80 Å, all at 6.13 Å and all at 6.96 Å", "energy_meV_per_magnetic_atom": 3.3}, {"order": "spins opposed in half of the Cr1–Cr1 pairs at 5.80 Å, none at 6.13 Å and all at 6.96 Å", "energy_meV_per_magnetic_atom": 3.4}, {"order": "spins opposed in all of the Cr1–Cr1 pairs at 5.80 Å, none at 6.13 Å and none at 6.96 Å", "energy_meV_per_magnetic_atom": 3.8}]}, "ground_state": {"method": "r²SCAN+U", "program": "dft", "energy_above_hull_meV_per_atom": 75}, "notes_on_the_results": {"notes": ["By their coarse meshes of k-points, the list's energies can be several meV off.", "The magnetic order is undecided, since the lowest states are too close to rank with confidence. One of them has opposed spins and no net moment, and the values are for another.", "This is the lowest state found from 17 collinear starts. The list's distances and energies, per magnetic atom, are from rougher runs with fewer k-points, on the structure relaxed from parallel spins. With the two compared states relaxed and with the full k-points, the best other state lies 3.3 meV per magnetic atom higher. The list leaves out the state without moments, which lies at +376. The atoms that count as magnetic here are half of the Cr.", "The Cr ions lie on a symmetry axis and, by a rough count from the net moment, may have their d level partly filled. Uniform strains that split it led to no clearly lower state, but no run started from a Jahn–Teller distortion that alternates from ion to ion. So r²SCAN+U could have missed a gap that needs such a distortion, or an order of the orbitals or charges.", "The electrons with a U may settle in several states, and this is the lowest that a search found in this cell.", "The ground state's Fermi level lies about 0.2 eV above a gap of about 1.7 eV, with 1 electron between them for every 12 atoms. It is a half-metal, with its gap in the minority spin.", "The crystal comes out as a metal with its U, which suits insulators: a U favours moments, and an order of charges or orbitals that would open a gap can be missed."]}}